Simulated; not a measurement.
{"formula": "CrIrBr6", "space_group": "C2", "property": "relaxed structure and formation energy", "method": {"name": "r²SCAN+U+rVV10 (U = 1 eV on Cr)", "program": "dft", "known_error": "On oxides and halides with a U in our tests, it missed measured formation enthalpies by 0.03 eV per atom and volumes by 2% on average. Its competing phases and elements may have used any of our builds. Put on one zero, their energies agreed within 0.13 meV per atom in nine of ten, but about one magnetic run in fifty ended in another state."}, "notes": ["A learned potential took the relaxation's first steps, and DFT finished it. No distortion of lower symmetry was looked for, except any that an order of spins or orbitals brings, so the crystal may be unstable against one.", "The values with spin–orbit coupling rest on a further run, with no atom moved and the spins started along c. All the others leave it out.", "The hull is built from a list of measured and predicted phases of these elements, in the same method. Most of those were relaxed by a learned potential and then loosely by DFT, which in a few left the potential's cell as it was.", "The energies of the metals with a U, and of O₂, F₂ and Cl₂, each have a shift that is fitted to measured formation enthalpies.", "A label such as Br1 counts that element's sites, in the structure's order.", "Through its 6 Br, Cr shares edges with 3 Ir. Through its 6 Br, Ir shares edges with 3 Cr.", "The formation energy is relative to Cr's fitted energy, fcc Ir and solid Br₂.", "Our list of phases has no other structure of this formula, so none was compared.", "In our tests on five chlorides and bromides, the gap in r²SCAN with a U was up to 1.5 eV too narrow.", "r²SCAN+U+rVV10 can choose the wrong magnetic order, or give one to a crystal that really has none."], "caution": "Some of these results are doubtful; see the notes after them.", "structure": {"cell": {"a": 6.315, "b": 10.933, "c": 6.427, "beta": 108.22}, "sites": [["Cr", "2a", 0, 0, 0], ["Ir", "2a", 0, 0.6668, 0], ["Br", "4c", 0.2245, 0.8321, 0.2354], ["Br", "4c", 0.2496, 0.6594, 0.767], ["Br", "4c", 0.2534, 0.0085, 0.7669]], "relaxed_in": "r²SCAN+U+rVV10 (U = 1 eV on Cr)", "before_relaxation": {"source": "a calculated one from the Open Quantum Materials Database", "space_group": "C2", "cell": {"a": 6.395, "b": 11.063, "c": 6.774, "beta": 108.39}, "sites": [["Cr", "2a", 0, 0, 0], ["Ir", "2a", 0, 0.6664, 0], ["Br", "4c", 0.2203, 0.833, 0.2228], ["Br", "4c", 0.2481, 0.6564, 0.7781], ["Br", "4c", 0.2492, 0.0104, 0.7782]]}}, "values": {"formation_energy_eV_per_atom": -0.685, "energy_above_hull_meV_per_atom": 7, "band_gap_eV": 1.31, "gap_is_direct": false, "least_direct_gap_eV": 1.42, "density_g_per_cm3": 5.7, "volume_Å3_per_atom": 26.34, "magnetic_order": "ferromagnetic", "kind_of_order_is_decided_in_this_method": false, "net_moment_μB_per_formula_unit": 3.0, "formation_energy_with_spin_orbit_eV_per_atom": -0.682, "band_gap_with_spin_orbit_eV": 1.24, "dimensions_of_bonding": 2, "is_polar": true, "nearest_neighbours_Å": {"Ir–Br": 2.49, "Cr–Br": 2.51}, "neighbours": {"Cr": "6 Br at 2.51 Å [CrBr₆ octahedron, angles 86 to 92°]", "Ir": "6 Br at 2.49 Å [IrBr₆ octahedron]", "Br1": "1 Ir at 2.49 Å and 1 Cr at 2.51 Å (Ir–Br–Cr 93°)", "Br2": "1 Ir at 2.49 Å and 1 Cr at 2.51 Å (Ir–Br–Cr 94°)", "Br3": "1 Ir at 2.49 Å and 1 Cr at 2.51 Å (Ir–Br–Cr 94°)"}, "shortest_distances_of_other_pairs_Å": {"Cr–Ir": 3.64}, "lowest_mixture_of_other_formulas": [{"formula": "CrBr3", "space_group": "R-3", "share_of_atoms": 0.5, "formation_energy_eV_per_atom": -0.996, "structure_is_from": "the Materials Project"}, {"formula": "IrBr3", "space_group": "Fddd", "share_of_atoms": 0.5, "formation_energy_eV_per_atom": -0.388, "structure_is_by_analogy": true}], "energy_above_that_mixture_meV_per_atom": 7}, "notes_on_the_results": {"notes": ["The lowest orders that were compared lie within 1 meV per magnetic atom of each other, so in this method the crystal would order only below about 10 K, if at all, unless other pairs of spins couple more strongly.", "The strongest bonds, judged by their lengths, form layers, and the shortest contact between those is Br–Br at 3.80 Å.", "The magnetic order is undecided, since the lowest states are too close to rank with confidence.", "The gap depends on the order: in r²SCAN+U+rVV10 and on the same k-points, another state, with opposed spins and no net moment, has a gap that is 0.14 eV wider.", "Occupations of the d shells' natural orbitals, out of 1 for each spin, with U = 1 eV on Cr: Cr, majority 0.99 × 3, 0.43 × 2 and minority 0.25 × 2, 0.07 × 3.", "The band gap is indirect, from the zone-boundary point k = (0, 1, 0) to the zone-boundary point k = (0, 1, 0.5). Both edges of the gap belong to the majority spin. The least direct gap within one spin lies at the zone-boundary point k = (0.5, 0.5, 0). Here k is in the reciprocal axes of the conventional cell."]}, "run_times": {"relaxation_and_ground_state": ["The learned potential PET-OMat, first guess at the structure, which DFT may not use (8 atoms): 10 s on 4 vCPUs (AMD EPYC).", "r²SCAN+U+rVV10 single point, 11 runs: from 12 s (8 atoms, 30 k-points, light settings) to 26 s (16 atoms, 16 k-points, spin-polarised, light settings) on 4 vCPUs (Intel Xeon), summing to 3.2 min.", "r²SCAN+U+rVV10 single point, 3 runs (spin-polarised, light settings): from 8 s (16 atoms, 18 k-points) to 21 s (32 atoms, 12 k-points) on 16 vCPUs, summing to 43 s.", "r²SCAN+U+rVV10 relaxation, 6 runs (spin-polarised): from 13 s (8 atoms, 45 k-points, 4 steps) to 56 s (32 atoms, 48 k-points, 2 steps) on 16 vCPUs (Intel Xeon), summing to 2.7 min.", "r²SCAN+U+rVV10 single point with band energies, 2 runs (8 atoms, 192 k-points, spin-polarised): 16 s (bands at 17 k-points) and 23 s (bands at 84 k-points) on 16 vCPUs.", "r²SCAN+U+rVV10 single point with band energies (8 atoms, 30 k-points, bands at 12 k-points, spin-polarised): 20 s on 4 vCPUs (Intel Xeon).", "r²SCAN+U+rVV10+SOC single point with band energies (8 atoms, 30 k-points, bands at 12 k-points): 13 s on 16 vCPUs (Intel Xeon).", "Together these used 83 vCPU-minutes."]}}